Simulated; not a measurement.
{"formula": "PbCrReO6", "space_group": "P312", "property": "refractive index and optical absorption", "method": {"name": "r²SCAN+U by independent particles, moved to HSE06's gap, without excitons, local fields, phonons or spin–orbit coupling", "program": "dft", "known_error": "We have no test on magnets, and in our tests on 54 other crystals with direct gaps over 1.2 eV, it missed the refractive index measured below the gap by 3% on average."}, "notes": ["In a magnet one shift for all transitions is crude, and those within an ion's own shell, which colour many such crystals, are missing. If p, d or f levels of Pb and Re form a band edge, spin–orbit coupling mixes them, which can brighten a weak or forbidden transition, though not one that parity forbids.", "The onsets share the error of HSE06's gap. In our tests on 44 magnetic insulators of 3d metals, HSE06 missed the measured gap, mostly an edge of absorption, by 0.7 eV on average, and was usually too wide.", "The remaining notes are on the crystal's structure and ground state.", "In our tests on oxides, the gap in r²SCAN with a U missed measured ones by 0.5 eV on average, and was about as often too wide as too narrow.", "With spin–orbit coupling a gap in r²SCAN+U is usually too narrow, so it needn't be nearer the real one than the gap without.", "r²SCAN+U can choose the wrong magnetic order, or give one to a crystal that really has none."], "caution": "Some of these results are doubtful; see the notes after them.", "values": {"refractive_index_at_long_wavelengths": 2.61, "electronic_permittivity": 6.82, "refractive_index_at_589_nm": 3.16, "refractive_index_at_589_nm_by_polarisation": {"across c": 3.2, "along c": 3.07}, "birefringence_at_long_wavelengths": 0.051, "birefringence_at_589_nm": 0.131, "abbe_number": null, "onset_of_direct_absorption_at_1_per_μm_eV": 2.17, "onset_above_band_gap_eV": 0.36, "onset_of_direct_absorption_at_10_per_μm_eV": 2.34, "direct_absorption_at_589_nm_per_μm": 0.11, "efficiency_of_an_ideal_solar_cell_0.5_μm_thick_by_direct_absorption_percent": 15.8}, "structure": {"cell": {"a": 5.157, "c": 5.251}, "sites": [["Pb", "1a", 0, 0, 0], ["Cr", "1d", "1/3", "2/3", 0.5], ["Re", "1f", "2/3", "1/3", 0.5], ["O", "6l", 0.39, 0.0129, 0.7018]], "relaxed_in": "r²SCAN+U (U = 1 eV on Cr)", "starting_structure": "a calculated one from the Alexandria database"}, "ground_state": {"method": "r²SCAN+U", "program": "dft", "energy_above_hull_meV_per_atom": 44, "magnetic_order": "antiferromagnetic"}, "notes_on_the_results": {"notes": ["Every transition is moved up by 0.65 eV, which makes the least direct gap 1.90 eV, as in HSE06. The band gap in HSE06 is 1.82 eV, and without phonons nothing is absorbed between the two.", "The transition across r²SCAN+U's least direct gap is forbidden or nearly so: its Kane energy 2|p|²/m is under 0.01 eV. The first transition at that point whose mean Kane energy is 1 eV or more lies 1.40 eV higher.", "The polarisations' onsets lie close together: their spread, from where one reaches 1 per μm to where all do, is 0.03 eV.", "Up to 9 eV, the mean ε₂, smoothed by 0.1 eV, has peaks of 7.6 at 2.8 eV, 6.0 at 5.0 eV and 5.2 at 7.0 eV.", "Light of 589 nm lies above the direct gap, so the index there is the real part of a complex one, which we haven't tested and which can change fast with the wavelength. The mean index rises by 0.4051 from 656 to 486 nm, for an Abbe number of 5.3, which doesn't count, since the crystal absorbs at or near those wavelengths.", "Sunlight (AM1.5G) offers 19.2 mA/cm² above the band gap of 1.82 eV, of which a film 500 nm thick on a mirror, with no reflection at its front, absorbs 11.4 by direct transitions. With only the radiative loss of a perfect absorber with that gap, a film's efficiency would be 15.8%.", "The order of its spins splits polarisations that the given structure makes alike, so the spread of the onsets is unsure, and the birefringence may owe something to that order.", "Spin–orbit coupling, which is left out, narrows the band gap by an estimated 0.21 eV, and may move the onsets by as much. The absorption at 589 nm could then be much stronger.", "The remaining notes are on the crystal's structure and ground state.", "The ground state's band edges weren't searched for again with spin–orbit coupling, so its gap with that may be too wide."]}, "run_times": {"this_property": ["HSE06 single point with band energies (36 atoms, 16 k-points, bands at 4 k-points, spin-polarised): 3.2 min on 16 vCPUs (Intel Xeon).", "r²SCAN+U single point with independent-particle optics (36 atoms, 128 k-points, 303 bands, k·p interpolation between the k-points, spin-polarised): 8.4 min on 16 vCPUs (Intel Xeon).", "r²SCAN+U single point with independent-particle optics (36 atoms, 128 k-points, 1 k-point for the optics, 86 empty bands, spin-polarised): 3.5 min on 16 vCPUs (Intel Xeon).", "Together these used 4.0 vCPU-hours."]}}